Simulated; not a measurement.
{"film": "amorphous In–Ga–Zn oxide (In:Ga:Zn = 2:1:1)", "defect": "one F in place of an O", "series": "F atoms in place of O in amorphous In–Ga–Zn oxide (In:Ga:Zn = 2:1:1), from site to site", "method": "Plane-wave PAW DFT in our DFT code, at the one k-point (¼, ¼, ¼) and at the film's own fixed lattice. r²SCAN found the structures, with the middle of a smooth cutoff at 330 eV in the searches and then at 540 eV. HSE06, DD-PBE0 and HISS are single points at those structures, at 510 eV. DD-PBE0 has 1/ε∞ = 0.267 of exact exchange, by the film's calculated ε∞, and HISS is a double range-separated hybrid. An even number of electrons was relaxed without spin, and then tested for a lower magnetic state in r²SCAN, but not in the hybrids. \"HSE06, relaxed\" is no single point, but has each structure converged again in HSE06. At each charge DFT relaxed starting structures about the site. Where a first round of those gave a form of the wanted sort, with an even number of electrons, a learned potential proposed more. The lowest form of that sort was taken, which needn't be the lowest in the cell. Where hops were searched, it then settled, step by step, into any lower minimum that it reaches with its charge kept, either over less than 0.2 eV or, if that minimum is no hop away, by a way no higher than its lowest hop. The film wasn't annealed about it. At +1 it's the ion F⁻ at the chosen O's site, or within 2.5 Å of it. At −1, r²SCAN searched for a form that traps two further electrons on metals, of which one lies within 4.2 Å of that site or of the ion. Where there is none, or the level (+1/−1) lies over the conduction edge, it's a shallow donor as far as this search shows, and any such trap is at most metastable. Its starts had the ion at or beside its site, so that form and level are for an ion that has had no time to diffuse away. Parting into a neutral vacancy and a distant ion is often lower, and is estimated apart, where both were calculated. That adds the vacancy's formation energy to that of the added ion that is its cell's lowest in r²SCAN, with no interaction or barrier. Charge 0 wasn't searched, since all three traps of one electron that we tested gave it to the band in a larger cell. A formation energy has the Fermi level at the same method's conduction edge, counts F from ½F₂ and O from ½O₂ at rest, and has Kumagai and Oba's correction for a charge's images. A level (q/q′) is the Fermi level at which those charges' lowest forms tie. Unless they say otherwise, levels are counted from the same method's conduction edge in the perfect cell, with its atoms at rest, so a positive one is in the band. The valence edge is that cell's highest filled level, and a level under it means that the holes would rather be in the band. Two charges' forms may lie at different places, and what is calculated from both then includes the energy of that move. The edges are from a 2×2×2 mesh through Γ. Electrons that spread over more than a quarter of the atoms are the band's, and give no value. Atoms' charges and spins, lengths and harmonic wavenumbers are r²SCAN's, the last with all but the defect's own atoms held. A free energy adds the ideal gases, those atoms' modes and an O₂'s spin states, less the chosen O's three modes for each O of the film that those atoms include or replace, and no other change in the film's vibrations or edges. To see whether the glass itself had relaxed, each of r²SCAN's forms was undone and relaxed, which can miss a gain. A form one hop away wasn't, and may include one. It's the end of a hop that was recorded, and others may end lower. In, Ga and Zn count as bonded to O, F or N within 2.65, 2.35 and 2.5 Å, and to Cl within 0.35 more. Two anions are bonded within 2.1 Å, or 2.3 with Cl. A metal's count of O leaves out an added O₂. Its bond to O is broken or made if it passes that length by 0.15 Å on both sides. Coordinates are in Å from the middle of the defect's anions, or from the O that has most of a lone hole, as are a form's distances to the chosen site and to other forms. The film's change leaves out any atom that is added or taken out, with its bonds.", "film's_making": "The film is modelled by 8 cubic, periodic and stoichiometric cells of 171 atoms, with no surface and no hydrogen of their own. A learned potential cooled each from a melt, at 10 K/ps from 1,900 to 700 K, at no pressure. r²SCAN relaxed the cells to zero pressure, though a cube keeps a shear stress of about 1 GPa, and aged them: it put a vacancy (neutral, and +2) or a proton at each O, or a hydride beside each metal atom, relaxed, undid that and relaxed again, and kept any form that was over 0.04 eV lower with no O–O or metal–metal bond. A wider search can still find lower ones. A sputtered or ALD film isn't made so, and its structure may differ.", "known_errors": "At 30 sites of ten such defects in three compositions, r²SCAN's search was repeated with up to twice the starts and other random shakes. Of their 55 forms, 51 kept their energy within 0.05 eV. The other four differed by 0.3 to 0.5 eV (20 to 35% of r²SCAN's mean gap), two each way, so a search can miss a lower form. The two that fell were among the five traps beside F or Cl, so the level (+1/−1) may well be too high, there by 0.15 eV. In cells four times as large, relaxed again in r²SCAN at the lower cutoff and with no new search, 55 formation energies moved by 0.13 eV, and 39 levels by 0.12 (root mean squares; both about 9% of that gap). Those of charged added O, of two holes and of two trapped electrons moved by up to 0.5. At the same structures, 16 r²SCAN levels differed in VASP by 0.04 eV, and 47 formation energies by 0.08 (root mean squares; 3 and 6% of that gap). From each method's conduction edge, 27 two-electron levels of added O, and of N, F or Cl in an O's place, lay on average 0.60 eV higher in r²SCAN than in the RPA with G₀W₀'s edge, and 0.42 higher in HSE06 (20 and 14% of G₀W₀'s gap). DD-PBE0's and HISS's differed from the RPA's by 2 and 4% of it (root mean squares).", "lab_check": "No energy or level of this defect in an amorphous film was compared with a measurement, so those and their trends with composition are unchecked. In crystals, the enthalpies of making ZnF₂ and GaF₃ from their metals' oxides and F₂, with O₂ given off, were compared with measured ones, at 298 K and with r²SCAN's harmonic modes. HSE06's were 2.5% off (0.05 eV for each F; a root mean square), within our bar of 0.2 eV, r²SCAN's and DD-PBE0's 3%, and HISS's 6%. In crystalline In₂O₃ and ZnO, r²SCAN's search found no form that traps further electrons. That agrees with measured films of In₂O₃ and (Mg,Zn)O, in which F is a shallow donor, though most of their F gives no carrier. HSE06's gap of amorphous InGaZnO₄ is 21% under measured ones, and DD-PBE0's and HISS's are 8 to 9% over.", "cell": {"atoms": "In36 Ga18 Zn18 O99", "side_Å": 13.11, "film's_density_g/cm³": 6.1}, "site": "cell 7, site 90 (InGa2), an O that was chosen at random, apart from its cell's others", "that_O_in_the_perfect_film": {"its_metals_(and_how_many_O_each_has)": "Ga at 1.86 Å (4 O), Ga at 1.90 Å (4 O), In at 2.05 Å (5 O)", "Bader_charge_e": -1.3, "electron's_potential_energy_over_the_mean_at_O_eV": -0.27, "atoms_within_3.5_Å_of_it_xyz": "O 0.00 0.00 0.00; Ga -1.24 0.05 1.39; Ga 0.60 -1.58 -0.86; In 1.25 1.53 -0.54; O 1.39 -2.37 0.61; O -2.78 -0.48 0.40; O -1.34 2.39 -0.80; O 1.18 -0.90 -2.46; O -0.71 -1.17 2.59; O -0.84 -2.56 -1.41; O -1.63 1.79 1.95; O 2.89 1.08 0.81; Zn -2.87 1.26 -0.78; Zn -2.56 -1.54 -1.42; O -2.52 0.12 -2.27"}, "cell's_gap_eV": {"r²SCAN": 1.35, "HSE06": 2.47, "DD-PBE0": 3.33, "HISS": 3.39, "HSE06, relaxed": 2.51}, "calculated_static_permittivity_in_the_correction": 13.8, "charges": [{"charge": "+1", "starting_structures": "26", "it_is": "a fluoride ion", "its_anions": [{"atom": "F", "its_metals_(and_how_many_O_each_has)": "Ga at 2.05 Å (4 O), In at 2.07 Å (5 O)", "Bader_charge_e": -0.77}], "from_the_chosen_site_Å": 0.3, "film's_change": {"furthest_move": "In by 1.40 Å", "move_over_0.5_Å": "1 In, 1 Zn and 1 Ga", "bonds_broken": "3 In–O and 1 Zn–O", "bonds_made": "2 In–O, 1 Ga–O and 1 Zn–O"}, "atoms_within_3.5_Å_xyz": "F 0.00 0.00 0.00; Ga 0.63 -1.73 -0.91; In 0.95 1.77 -0.50; O 1.27 -2.22 0.74; O 1.05 -0.72 -2.38; O -1.28 2.43 -0.63; O -1.01 -2.42 -1.32; Ga -2.03 0.23 2.13; O -0.73 -0.83 2.75; O -2.97 -0.28 0.56; O 2.60 1.63 1.01; Zn -2.67 -1.34 -1.23; Zn -2.93 1.43 -0.57; O -2.69 0.31 -2.10; Zn 0.01 -2.59 2.33", "its_own_atoms'_wavenumbers_cm⁻¹": [416, 271, 187], "formation_energy_eV": {"r²SCAN": -1.3, "HSE06": -1.11, "DD-PBE0": -0.75, "HISS": -0.68, "HSE06, relaxed": -1.09}, "of_which_the_images'_correction_in_r²SCAN_eV": 0.08, "to_add_for_a_free_energy_eV": {"against": "1 bar of F₂ and 0.2 bar of O₂", "100 °C": -0.07}}, {"charge": "−1", "starting_structures": "55, of which 33 shared their charge with a band, or had no bond to hold it", "it_is": "a fluoride ion, with two electrons trapped near it", "its_anions": [{"atom": "F", "its_metals_(and_how_many_O_each_has)": "In at 2.05 Å (5 O), Ga at 2.24 Å (3 O)", "Bader_charge_e": -0.78}], "trapped_electrons": {"of_the_highest_filled_level": "In with 3 O has 18% (and gains 0.58 e), Ga with 3 O has 17% (and gains 0.57 e)", "closest_of_those_metals": "In–Ga at 2.69 Å, against 3.39 in the perfect film"}, "from_the_chosen_site_Å": 0.39, "film's_change": {"furthest_move": "O by 2.50 Å", "move_over_0.5_Å": "6 O, 2 In, 2 Zn and 3 Ga", "bonds_broken": "6 In–O, 2 Ga–O and 2 Zn–O", "bonds_made": "10 In–O, 5 Ga–O and 2 Zn–O"}, "atoms_within_3.5_Å_xyz": "F 0.00 0.00 0.00; In 0.83 1.73 -0.72; Ga 0.77 -1.84 -1.03; O 0.98 -0.71 -2.48; O -0.99 -2.34 -1.33; O -1.54 2.52 -0.84; O 2.44 1.68 0.81; Ga -2.32 0.15 2.11; O -1.06 -0.90 2.82; O -3.17 -0.31 0.47; Zn -2.73 -1.35 -1.32; Zn -3.10 1.40 -0.71", "its_own_atoms'_wavenumbers_cm⁻¹": [404, 196, 146], "trapped_electrons'_Kohn–Sham_level_from_the_conduction_edge_eV": {"r²SCAN": -1.01, "HSE06": -1.71, "DD-PBE0": -2.51, "HISS": -2.34, "HSE06, relaxed": -1.76}, "formation_energy_eV": {"r²SCAN": -0.34, "HSE06": -0.5, "DD-PBE0": -0.88, "HISS": -0.74, "HSE06, relaxed": -0.52}, "of_which_the_images'_correction_in_r²SCAN_eV": 0.06, "to_add_for_a_free_energy_eV": {"against": "1 bar of F₂ and 0.2 bar of O₂"}}], "between_the_charges'_forms_in_r²SCAN_Å": {"+1 and −1": 0.2}, "levels_from_the_conduction_edge_eV": {"(+1/−1)": {"r²SCAN": 0.48, "HSE06": 0.3, "DD-PBE0": -0.07, "HISS": -0.03, "HSE06, relaxed": 0.29}}, "stablest_of_these_charges_at_the_conduction_edge,_before_any_hop": {"r²SCAN": "+1", "HSE06": "+1", "DD-PBE0": "−1", "HISS": "−1", "HSE06, relaxed": "+1"}, "those_methods_agree_on_it": false, "formation_energy_of_this_site's_bare_vacancy,_before_any_settling_elsewhere,_by_charge_eV": {"+2": {"r²SCAN": 2.97, "HSE06": 3.28, "DD-PBE0": 4.07, "HISS": 4.56, "HSE06, relaxed": 3.32}, "0": {"r²SCAN": 3.51, "HSE06": 3.32, "DD-PBE0": 3.37, "HISS": 3.81, "HSE06, relaxed": 3.31}}, "energy_of_filling_it_from_½F₂,_with_electrons_at_the_conduction_edge_eV": {"from charge 0 to +1": {"r²SCAN": -4.81, "HSE06": -4.43, "DD-PBE0": -4.12, "HISS": -4.5, "HSE06, relaxed": -4.4}, "from charge +2 to +1": {"r²SCAN": -4.27, "HSE06": -4.39, "DD-PBE0": -4.82, "HISS": -5.24, "HSE06, relaxed": -4.4}}, "if_it_parts_into_that_vacancy_and_a_distant_ion": {"added_ions_compared_in_this_cell": 2, "level_(+1/−1)_with_that_sum,_from_the_conduction_edge_eV": {"r²SCAN": 0.59, "HSE06": 0.47, "DD-PBE0": 0.12, "HISS": 0.23}}, "notes": ["At charge +1, this is the form into which it settled while its hops were searched, 0.07 eV under the first search's lowest in r²SCAN. ", "At charge +1, the film doesn't go back once the defect is undone, but in r²SCAN stays 0.05 eV over where it began.", "At charge −1, the film doesn't go back once the defect is undone, but in r²SCAN stays 0.43 eV over where it began.", "In r²SCAN, HSE06 and relaxed HSE06 it's a shallow donor here, unless the ion can leave its site behind, and this form at −1 is at most metastable."], "note_on_the_runs": "A run of rough relaxations has up to four, with the time of all and the steps of the longest.", "run_times": ["rough r²SCAN relaxations of a search, in our DFT code, 40 runs (171 atoms): 106 to 2,746 s each on 4 vCPUs (AMD EPYC, Intel Xeon).", "relaxations with a learned potential, and not DFT (171 atoms): 6 s on one shared H100.", "r²SCAN relaxation and single point, in our DFT code, 5 runs (171 atoms): 155 to 402 s each on 8 vCPUs (AMD EPYC, Intel Xeon).", "single points in HSE06, DD-PBE0, HISS, with the search for lower states, in our DFT code, 2 runs (171 atoms): 45 to 84 s each on one H100.", "HSE06 relaxation and single point, in our DFT code, 2 runs (171 atoms): 23 to 28 s each on one H100.", "r²SCAN force constants by finite differences, in our DFT code, 4 runs (171 atoms): 220 to 623 s each on 8 vCPUs (AMD EPYC, Intel Xeon).", "the molecule F₂ in each method, with its modes, in our DFT code (2 atoms): 270 s on 8 vCPUs (AMD EPYC).", "the molecule O₂ in each method, in our DFT code (2 atoms): 291 s on 8 vCPUs (AMD EPYC).", "single points in HSE06, DD-PBE0, HISS, with the search for lower states, in our DFT code (171 atoms): 1,700 s on 16 vCPUs (Intel Xeon).", "HSE06 relaxation and single point, in our DFT code (171 atoms): 601 s on 16 vCPUs (AMD EPYC).", "rough r²SCAN relaxations of a search, in our DFT code (171 atoms): 77 s on 8 vCPUs (AMD EPYC).", "r²SCAN relaxation and single point, in our DFT code (171 atoms): 12 s on one H200.", "single points in HSE06, DD-PBE0, HISS, with the search for lower states, in our DFT code (171 atoms): 38 s on one H200.", "HSE06 relaxation and single point, in our DFT code (171 atoms): 22 s on one H200.", "single points in r²SCAN, HSE06, DD-PBE0, HISS, with the search for lower states, in our DFT code (171 atoms): 121 s on one H200.", "single points in HSE06, with the search for lower states, in our DFT code (171 atoms): 41 s on one H200."]}